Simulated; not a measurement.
{"formula": "Pd2AuF8", "space_group": "C2/m", "property": "refractive index and optical absorption", "method": {"name": "r²SCAN by independent particles, moved to HSE06's gap, without excitons, local fields, phonons or spin–orbit coupling", "program": "dft", "known_error": "We have no test on magnets, and in our tests on 54 other crystals with direct gaps over 1.2 eV, it missed the refractive index measured below the gap by 3% on average."}, "notes": ["Spin–orbit coupling, which is left out, may change the gap and this spectrum.", "The onsets share the error of HSE06's gap. In our one test on a magnet of a 4d or 5d metal HSE06's gap was about 2 eV wider than the measured one, and in 44 magnetic insulators of 3d metals it missed by 0.7 eV on average.", "The remaining notes are on the crystal's structure and ground state.", "r²SCAN can choose the wrong magnetic order, or give one to a crystal that really has none."], "caution": "Some of these results are doubtful; see the notes after them.", "structure": {"cell": {"a": 10.446, "b": 6.773, "c": 4.449, "beta": 91.24}, "sites": [["Pd", "4i", 0.3914, 0, 0.7518], ["Au", "2a", 0, 0, 0], ["F", "4i", 0.2101, 0, 0.7598], ["F", "4i", 0.4136, 0, 0.2528], ["F", "8j", 0.1055, 0.2085, 0.252]], "relaxed_in": "r²SCAN", "starting_structure": "a calculated one from the Alexandria database"}, "values": {"refractive_index_at_long_wavelengths": 2.52, "electronic_permittivity": 6.33, "refractive_index_at_589_nm": 4.35, "refractive_index_at_589_nm_by_polarisation": {"nearly perpendicular to the bc plane": 2.88, "at 6° from c": 3.71, "nearly perpendicular to the ac plane": 5.9}, "birefringence_at_long_wavelengths": 0.354, "birefringence_at_589_nm": 3.024, "abbe_number": null, "onset_of_direct_absorption_at_1_per_μm_eV": 2.12, "onset_above_band_gap_eV": 0.05, "onset_of_direct_absorption_at_10_per_μm_eV": 2.14, "direct_absorption_at_589_nm_per_μm": 0, "efficiency_of_an_ideal_solar_cell_0.5_μm_thick_by_direct_absorption_percent": 19.8}, "ground_state": {"method": "r²SCAN", "program": "dft", "energy_above_hull_meV_per_atom": 98, "magnetic_order": "antiferromagnetic"}, "notes_on_the_results": {"notes": ["Every transition is moved up by 1.38 eV, which makes the least direct gap 2.12 eV, as in HSE06. The band gap in HSE06 is 2.07 eV, and without phonons nothing is absorbed between the two.", "The transition across r²SCAN's least direct gap is weak: its Kane energy 2|p|²/m is 0.40 eV, as a mean over polarisations. No transition at that point up to 3.0 eV higher has a mean Kane energy of 1 eV. But absorption is strong just above that gap, so the transition across the least direct gap doesn't describe the edge.", "The polarisations' onsets lie close together: their spread, from where one reaches 1 per μm to where all do, is 0.06 eV.", "Up to 9 eV, the mean ε₂, smoothed by 0.1 eV, has peaks of 13 at 2.3 eV, 9.7 at 2.8 eV and 3.3 at 7.0 eV.", "The mean index doesn't rise from 656 nm to 486, where it is 3.28 and 2.77, so it has no Abbe number.", "Sunlight (AM1.5G) offers 13.1 mA/cm² above the band gap of 2.07 eV, of which a film 500 nm thick on a mirror, with no reflection at its front, absorbs 12.2. With only the radiative loss of a perfect absorber with that gap, a film's efficiency would be 19.8%. That is as uncertain as the absorption near the edge.", "The shift exceeds the gap that it corrects, so the strength of the absorption near the edge is uncertain. Where that absorption is strong, the index is uncertain too, even at long wavelengths. In a magnet one shift for all transitions is crude, and those within an ion's own shell, which colour many such crystals, are missing. Its magnetic order, with its orbitals, has less symmetry than the given structure, and so adds to any difference between polarisations. Domains, or warmth, would average that part out. If p, d or f levels of Au form a band edge, spin–orbit coupling mixes them, which can brighten a weak or forbidden transition, though not one that parity forbids.", "The remaining notes are on the crystal's structure and ground state.", "In its magnetic order, a distortion strains the crystal by up to 0.4% and shifts atoms by up to 0.02 Å, which is averaged out in the structure that is given.", "Without a U, the gap in r²SCAN of a compound with moments on an open d shell can be several times too narrow."]}, "run_times": {"this_property": ["HSE06 single point with band energies (22 atoms, 24 k-points, bands at 13 k-points, spin-polarised): 54 s on 16 vCPUs (AMD EPYC).", "r²SCAN single point with independent-particle optics (22 atoms, 120 k-points, 60-point k-mesh for the optics, 198 bands, k·p interpolation between the k-points, spin-polarised): 70 s on 16 vCPUs (AMD EPYC).", "r²SCAN single point with independent-particle optics (22 atoms, 120 k-points, 1 k-point for the optics, 49 empty bands, spin-polarised): 44 s on 16 vCPUs (AMD EPYC).", "Together these used 45 vCPU-minutes."]}}